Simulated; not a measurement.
{"formula": "RaAg6Se4", "space_group": "I4/mmm", "property": "optical response and colour of a metal", "method": {"name": "r²SCAN", "program": "dft", "known_error": "In our tests on 21 metals, its reflectance near 633 nm missed the measured one by 4 percentage points in the median, but by 19 to 28 in copper, TiN and AuAl₂, and in an earlier test by 38 in VN."}, "notes": ["The spectrum is that of independent particles, without local fields or spin–orbit coupling. The free electrons' damping isn't calculated, but taken as 0.1 eV. The transitions between bands are smeared by 0.1 eV, and their lifetimes, which would smooth peaks and dips, are left out.", "A reflectance is a flat surface's at normal incidence, and the colour is that of its mirror reflection in daylight. They and ε are means over polarisations. The film is free-standing and has that mean ε, and the sunlight is AM1.5G. The sphere is far smaller than the wavelength, and a value for a range is a mean over photon energy.", "r²SCAN puts the filled d bands of Ag too high, so any transitions from them begin too low, in a true metal by some tenths of an eV.", "The remaining notes are on the crystal's structure and ground state.", "Nearly all the compounds of Ra from which the hull is built are copies of like elements' compounds, so a missing competing phase is likelier than usual.", "r²SCAN puts Cu's and Ag's filled d levels too high, so such a compound's gap is typically 0.6 to 1.1 eV too narrow, and can close."], "caution": "Some of these results are doubtful; see the notes after them.", "structure": {"cell": {"a": 4.306, "c": 28.146}, "sites": [["Ag", "4d", 0, 0.5, 0.25], ["Ag", "8g", 0, 0.5, 0.1256], ["Ra", "2a", 0, 0, 0], ["Se", "4e", 0, 0, 0.1882], ["Se", "4e", 0, 0, 0.436]], "relaxed_in": "r²SCAN", "starting_structure": "a guess, made by putting other elements into another crystal's structure, with its cell estimated from like compounds, by learned potentials and a fit to DFT's volumes"}, "values": {"unscreened_plasma_energy_of_free_electrons_eV": null, "polarisation_of_plasmon_and_onset": "none, as they are those of the mean ε", "lowest_plasmon_eV": null, "interband_onset_eV": null, "reflectance_percent": {"450 nm": 27, "550 nm": 31, "633 nm": 31, "650 nm": 31}, "permittivity_at_633_nm": {"ε1": 10, "ε2": 5.7}, "interband_ε2": {"0.5 eV": 3.9, "0.75 eV": 3.8, "1 eV": 3.5, "1.25 eV": 4.7, "1.5 eV": 3.7, "2 eV": 6.0, "3 eV": 4.9, "5 eV": 7.7}, "colour_CIELAB": {"L*": 62, "a*": -1, "b*": 4, "C*": 5}, "sunlight_absorbed_by_an_opaque_piece_percent": 71, "daylight_through_a_10_nm_film_percent": 50, "width_of_hyperbolic_range_eV": 0.0, "absorption_of_a_small_sphere_in_water_um2_per_um3": {"400 to 700 nm": 9.3, "700 to 1350 nm": 3.2}, "mean_interband_ε2_from_800_to_2500_nm": 3.9}, "ground_state": {"method": "r²SCAN", "program": "dft", "energy_above_hull_meV_per_atom": 34, "magnetic_order": "none"}, "notes_on_the_results": {"notes": ["In this method it is a semimetal, whose few free carriers depend on how the Fermi level is smeared. Their plasma energy comes out about 0.2 eV (0.3 across c and 0.2 along c), which is too rough to count as a value, and the plasmon gets none either.", "Up to 8 eV, the mean ε₂ of the transitions between bands has local peaks of 4.7 at 1.3 eV, 6.7 at 2.3 eV and 8.7 at 5.7 eV. It is already over 1 at 0.3 eV, the lowest energy that is looked at, so no onset is given.", "At 633 nm, by axis, ε is 9.1 + 3.3i across c and 12 + 11i along c. Depending on the polarisation, it reflects 27% across c and 39% along c, a contrast of 12 points.", "The absorption of a small sphere of it in water has no strong, clear peak between 0.5 and 5 eV, but rises to 35 μm² per μm³ by 5 eV. The sphere's plasmon needs ε₁ near −3.5 and a small ε₂.", "From 6.45 eV to 7.16 eV, ε₁ is negative for one polarisation and positive for another. But to count as hyperbolic it has to be larger in size than ε₂ in both, and no such range is 0.05 eV wide. Within that stretch it comes nearest at 6.72 eV, where ε is −0.91 + 6.9i across c and 1.1 + 6.0i along c."]}, "run_times": {"this_property": ["r²SCAN single point with independent-particle optics (11 atoms, 256 k-points, 78 empty bands, k·p interpolation between the k-points): 55 min on 4 vCPUs (Intel Xeon)."]}}